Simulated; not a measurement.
{"step": "OH* → H* + O*", "face": "Al₃Ti(110)", "about": "Part of a network of reactions for the thermal atomic layer deposition of Al3Ti on itself. The slab was cut from the crystal at rev-vdW-DF2's lattice (a = 3.833, c = 8.610 Å), and is 8.1 Å thick, with its lowest 57% of atoms held and Al outermost. In rev-vdW-DF2 it had the lowest surface energy of 23 endings of 9 low-index faces that aren't polar, each in its smallest cell, at chemical potentials midway between those of the film's equilibria with its two neighbouring solids. In rev-vdW-DF2's tests of this slab with Cl, CO and an adatom, a finer k-mesh than the energies' moved an energy of adsorption by up to 0.03 eV (1.9%), a wider cell (where the site was the same) by 0.007 eV (0.5%), and more held layers by 0.07 eV (4.5%), where the percentages are of those energies' mean size.", "method": "Plane-wave PAW DFT in our DFT code. rev-vdW-DF2 made the structures and vibrations, from starts that learned potentials proposed, and r²SCAN+rVV10, optB88-vdW and RPBE are single points on those structures. optB88-vdW is close kin to rev-vdW-DF2, so their agreement shows little, and RPBE has no dispersion, so it binds large fragments too weakly. A star marks what is adsorbed. Each fragment is alone in its cell on a clean face, where a film that grows is crowded and rough. Energies are electronic, with no zero-point energy unless they say so. The slab is Al66Ti18, with its lowest 48 atoms held, in a cell of 1.40 nm² by 22.5 Å, with a dipole correction. Its k-mesh is 2×2 shifted for structures and 3×3 shifted for energies, which are extrapolated from a Gaussian smearing of 0.2 eV. Each energy had a search for lower electronic states. rev-vdW-DF2's also tested for a magnet, and the other methods have spin only where it found one. Wavenumbers are with the slab held still, so by the reduced mass the stretch of a bond to one of its atoms is too low, by up to about half where that atom is much the lighter. Reactants and products are each at their lowest found, and apart, from runs that aren't among those timed here. Atoms count as bonded within 1.22 times the sum of their covalent radii plus 0.1 Å, and hollows of different stacking aren't told apart.", "search": "The learned potential PET-MAD began 18 scans and 40 guesses with the bonds half made, and refined the lowest, which it also tried at 24 other places. Another learned potential climbed from 32 copies of the lowest tops. DFT tried 1 of the lowest paths, and a lower one may exist. Moves between sites and conformers are taken to be faster than the step. One calculator jumped between all these structures, which is the likely cause of any warning on its trajectory's energy.", "known_errors": ["Against 15 barriers of small molecules on Ru, Rh, Ir and NiAl, derived from measurements (three are those of functionals that match molecular beams, one of them RPBE), the mean absolute error was 0.41 eV (46% of the mean size) in rev-vdW-DF2, 0.50 (55%) in r²SCAN+rVV10, 0.35 (39%) in optB88-vdW and 0.16 (18%) in RPBE. On average rev-vdW-DF2 put the 7 from the gas 0.56 eV (77%) too low, the 5 splittings on the surface 0.29 eV (31%) too low and the 3 recombinations 0.28 eV (22%) too high. In rev-vdW-DF2, 29 differences between them of over 0.2 eV (0.87 on average) were 58% off, and 86% had the right sign. So rev-vdW-DF2 missed our pass mark (0.2 eV and 25%, with differences under 50% off and 85% right in sign). RPBE met it. Trends between faces are barely tested. No measured case had a halogen, a precursor or a large ligand, or was on Mo or a silicide.", "A random 162 steps were searched again on PET-MAD alone, about three times as hard and from another seed. In rev-vdW-DF2 its top was over 0.1 eV lower (about 14% of a typical barrier) in 24, and that much higher in 11. Only 10 of the lower ones were converged saddles that lead to the products, and those were at most 0.5 eV lower.", "As a test of the program alone, VASP made r²SCAN+rVV10 single points on the same structures for 1099 steps of smaller fragments without spin. Its barriers differed from our DFT code's by a mean 0.004 eV (0.6% of their mean size), and by at most 0.03."], "outcome": "The top is a saddle that was converged on DFT's forces, with a negative curvature along its mode. DFT relaxations from its two sides gave the structures before and after it. Those could stop at 0.05 eV/Å, so either may be a shelf and no true minimum.", "top_above_the_reactants_eV": {"rev-vdW-DF2": 0.56, "r²SCAN+rVV10": 0.64, "optB88-vdW": 0.56, "RPBE": 0.75, "range": "0.19 eV, 30% of their mean size (0.08 eV without RPBE)"}, "reaction_energy_eV": {"rev-vdW-DF2": -0.72, "r²SCAN+rVV10": -0.7, "optB88-vdW": -0.81, "RPBE": -0.43, "range": "0.38 eV, 57% of their mean size (0.11 eV without RPBE)", "signs": "agree"}, "rates": {"about": "By transition-state theory, at kT/h over the highest in free energy of the top and the two sides, with no tunnelling, diffusion or count of equivalent paths. Where two fragments meet, a constant is per site, and is to be multiplied by both coverages. The adsorbate's atoms vibrate harmonically on a rigid slab, with imaginary modes and those under 50 cm⁻¹ raised to that, which understates the entropy of what is loosely bound.", "°C": [200, 300, 400], "forward": {"rev-vdW-DF2_zero_point_change_to_the_top_eV": -0.18, "rev-vdW-DF2_prefactor_over_the_top_at_300_°C_per_s": "4.6e+12", "log10_rate_constant_per_s": {"rev-vdW-DF2": [8.6, 9.3, 9.9], "r²SCAN+rVV10": [7.7, 8.6, 9.2], "optB88-vdW": [8.5, 9.3, 9.8], "RPBE": [6.5, 7.6, 8.4], "range": [2.1, 1.7, 1.5], "range_without_RPBE": [0.9, 0.7, 0.7]}}, "backward": {"rev-vdW-DF2_zero_point_change_to_the_top_eV": -0.07, "rev-vdW-DF2_prefactor_over_the_top_at_300_°C_per_s": "1.4e+13", "log10_rate_constant_per_s": {"rev-vdW-DF2": [0.2, 2.5, 4.2], "r²SCAN+rVV10": [-0.5, 1.9, 3.7], "optB88-vdW": [-0.8, 1.7, 3.5], "RPBE": [1.2, 3.3, 4.9], "range": [2.0, 1.6, 1.4], "range_without_RPBE": [1.0, 0.8, 0.7]}}}, "in_rev-vdW-DF2": {"apart": {"OH*": "O to 2 Al", "H*": "H to 2 Al and 1 Ti", "O*": "O to 2 Al and 1 Ti"}, "along_the_path": {"before": {"eV_against_the_top_on_the_structures_mesh": -0.59, "parting_O1–H2_Å": 0.98, "bonded": "O to 2 Al"}, "top": {"eV_against_the_top_on_the_structures_mesh": 0.0, "parting_O1–H2_Å": 1.34, "bonded": "O to 2 Al and 1 Ti; H to 1 Ti"}, "after": {"eV_against_the_top_on_the_structures_mesh": -1.22, "parting_O1–H2_Å": 2.65, "bonded": "O to 2 Al and 1 Ti; H to 2 Al and 1 Ti"}}, "at_the_top": {"bonds_to_the_slab_Å": {"O1–Al(s)": [1.84, 1.86], "O1–Ti(s)": [2.39], "H2–Ti(s)": [1.99]}, "bader_charge_e": -1.5, "bader_charges_e": {"O1": -1.53, "H2": 0.02}, "work_function_eV": {"clean": 4.3, "with_it": 4.23}, "d_band_centre_of_the_bonded_atoms_when_clean_eV": 1.23, "largest_move_of_a_slab_atom_Å": 0.14, "wavenumbers_cm-1": "1394i 250 394 434 571 1195", "structure_Å": "O1 0.00 0.00 0.73; H2 -0.21 -1.33 0.67; Ti(s) 0.05 -1.26 -1.30; Al(s) 1.50 0.85 0.04; Al(s) -1.43 0.92 0.02"}}, "run_times": ["a search for a fragment's poses with the learned potential PET-MAD (86 atoms): 95 s on 16 vCPUs (AMD EPYC).", "a search for a step's saddles with the learned potential PET-MAD (86 atoms): 834 s on 16 vCPUs (Intel Xeon).", "rev-vdW-DF2 search for a saddle and its ends in our DFT code, with the learned potential PET-MAD choosing the steps (86 atoms): 358 s on 16 vCPUs (AMD EPYC).", "rev-vdW-DF2 relaxation of a slab in our DFT code (84 atoms): 22 s on 16 vCPUs (AMD EPYC).", "rev-vdW-DF2 single point on a slab in our DFT code, with a search for lower electronic states, 3 runs (84 to 86 atoms): 23 to 285 s each on 16 vCPUs (AMD EPYC, Intel Xeon).", "r²SCAN+rVV10 single point on a slab in our DFT code, with a search for lower electronic states, 2 runs (84 to 86 atoms): 110 to 139 s each on 16 vCPUs (AMD EPYC, Intel Xeon).", "optB88-vdW single point on a slab in our DFT code, with a search for lower electronic states, 2 runs (84 to 86 atoms): 43 to 45 s each on 16 vCPUs (AMD EPYC, Intel Xeon).", "RPBE single point on a slab in our DFT code, with a search for lower electronic states, 2 runs (84 to 86 atoms): 31 to 58 s each on 16 vCPUs (AMD EPYC, Intel Xeon).", "searches for saddles and their ends with a learned potential, and not DFT (86 atoms): 15 s on one shared H100.", "rev-vdW-DF2 force constants of an adsorbate by finite differences in our DFT code (86 atoms): 137 s on 16 vCPUs (AMD EPYC)."]}